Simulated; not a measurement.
{"material": "Si₀.₇₁₈₇₅Ge₀.₂₈₁₂₅/Si₀.₄₀₆₂₅Ge₀.₅₉₃₇₅ on Si(001)", "family": "junctions of silicon, germanium and tin", "design": {"substrate": "Si", "face": "001", "first": "Si0.71875Ge0.28125", "second": "Si0.40625Ge0.59375"}, "junction": "Si₀.₇₁₈₇₅Ge₀.₂₈₁₂₅/Si₀.₄₀₆₂₅Ge₀.₅₉₃₇₅ on Si(001)", "substrate": "Si", "face": "001", "method": "VASP. Each layer is strained to the substrate's lattice and relaxed in r²SCAN+rVV10. Its band edges are HSE06's, plus the shift that spin–orbit coupling gives the valence edge in r²SCAN. A superlattice of the two, relaxed in r²SCAN, lines them up. An alloy's conduction edge is the centre of its lowest unfolded valley. Its valence edge comes from the centre of its cell's three top levels, split again by the standard three-band formula, with its parents' calculated splitting under this strain and the cell's own strength of spin–orbit coupling.", "check_against_measurements": {"summary": "Against 19 measured junctions on (001), the barrier for holes missed by 0.10 eV on average, which passed narrowly. Most were measured by only one laboratory each, 17 have pure silicon as one side, and only three differ in tin, by up to 10%. The four barriers for electrons all join silicon to alloys with at most 35% germanium, so those in germanium-rich or tin alloys are unchecked, as are junctions of germanium with its tin alloys, the (110) face and the gaps.", "properties": {"barrier for holes": {"bar": "met", "least_change_taken_as_resolved": "0.2 eV"}, "barrier for electrons": {"bar": "missed, with only four measured junctions against the six needed, though those were 0.05 eV off on average", "least_change_taken_as_resolved": "0.2 eV"}}}, "limits": "The atoms are at rest and the interfaces abrupt. Each layer is taken as coherent and uniform, whether or not it could be grown so. This method's gaps are mostly too small, by up to about 0.3 eV in cubic III–V compounds, 0.5 in cubic II–VI ones and 0.9 in ZnO, so it can close a narrow gap that is really open. Against the centre of the top levels in cells of 256 atoms, in r²SCAN without spin–orbit coupling, an alloy's valence edge was mostly within 0.04 eV, but up to 0.12 too low in alloys of very unlike anions, whose highest, partly localised level lay up to 0.18 above it. The small cell also mixes the valleys, so the conduction edge can lie 0.3 eV above the cell's lowest level, and is then uncertain by about 0.1.", "definition": "A barrier is the step in energy that a carrier meets in passing from the first layer into the second, as the mean of the superlattice's two interfaces. For electrons it is the second layer's conduction edge less the first's, and for holes the first layer's valence edge less the second's.", "barriers_eV": {"HSE06": {"electrons": 0.124, "holes": -0.3}, "HSE06 with spin–orbit coupling": {"electrons": 0.124, "holes": -0.325}}, "alignment_as_calculated": "of type II, with electrons in the first layer and holes in the second, whose edges lie 0.59 eV apart, though its smaller barrier is near enough to zero for the method's error to change the type", "first_layer": {"material": "Si0.71875Ge0.28125", "cell": "one special quasirandom structure of 32 atoms", "unstrained_a_by_Vegards_law_A": 5.493, "mean_strain_in_plane_percent": -1.11, "strain_along_growth_axis_percent": 0.62, "mean_tensile_stress_in_plane_GPa": -1.8, "mean_bond_lengths_A": {"Ge–Ge": 2.413, "Si–Ge": 2.383, "Si–Si": 2.345}, "band_gap_eV": {"HSE06": 0.957, "HSE06 with spin–orbit coupling": 0.915}, "HSE06_valleys_above_conduction_edge_eV": {"Δ": [0.0, 0.0, 0.14], "X": [0.11, 0.12, 0.22], "L": [0.84, 0.84, 0.83, 0.84], "Γ": [2.12]}, "splitting_of_top_two_valence_bands_from_its_parents_under_this_strain_eV": 0.059, "small_cells_own_highest_level_above_the_valence_edge_eV": -0.001, "structure_before_relaxing": {"cell_A": [[7.682, 0.0, 0.0], [0.0, 7.682, 0.0], [0.0, 0.0, 11.102]], "symbols": ["Si", "Si", "Si", "Si", "Ge", "Si", "Si", "Ge", "Si", "Si", "Si", "Si", "Si", "Ge", "Si", "Si", "Ge", "Si", "Si", "Si", "Ge", "Ge", "Ge", "Si", "Si", "Si", "Ge", "Si", "Si", "Si", "Ge", "Si"], "positions_A": [[0.0, 0.0, 0.694], [1.92, 0.0, 2.082], [1.92, 1.92, 3.469], [0.0, 1.92, 4.857], [0.0, 0.0, 6.245], [1.92, 0.0, 7.633], [1.92, 1.92, 9.02], [0.0, 1.92, 10.408], [0.0, 3.841, 0.694], [1.92, 3.841, 2.082], [1.92, 5.762, 3.469], [0.0, 5.762, 4.857], [0.0, 3.841, 6.245], [1.92, 3.841, 7.633], [1.92, 5.762, 9.02], [0.0, 5.762, 10.408], [3.841, 0.0, 0.694], [5.762, 0.0, 2.082], [5.762, 1.92, 3.469], [3.841, 1.92, 4.857], [3.841, 0.0, 6.245], [5.762, 0.0, 7.633], [5.762, 1.92, 9.02], [3.841, 1.92, 10.408], [3.841, 3.841, 0.694], [5.762, 3.841, 2.082], [5.762, 5.762, 3.469], [3.841, 5.762, 4.857], [3.841, 3.841, 6.245], [5.762, 3.841, 7.633], [5.762, 5.762, 9.02], [3.841, 5.762, 10.408]]}, "structure_after_relaxing": {"cell_A": [[7.682, 0.0, 0.0], [0.0, 7.682, 0.0], [0.0, 0.0, 11.054]], "symbols": ["Si", "Si", "Si", "Si", "Ge", "Si", "Si", "Ge", "Si", "Si", "Si", "Si", "Si", "Ge", "Si", "Si", "Ge", "Si", "Si", "Si", "Ge", "Ge", "Ge", "Si", "Si", "Si", "Ge", "Si", "Si", "Si", "Ge", "Si"], "positions_A": [[0.007, -0.021, 0.724], [1.901, -0.003, 2.109], [1.917, 1.935, 3.444], [0.004, 1.948, 4.805], [0.039, 0.004, 6.192], [1.925, -0.0, 7.642], [1.941, 1.909, 8.986], [0.03, 1.923, 10.395], [0.013, 3.861, 0.721], [1.923, 3.844, 2.078], [1.92, 5.747, 3.449], [0.027, 5.734, 4.826], [-0.011, 3.838, 6.192], [1.921, 3.841, 7.594], [1.917, 5.773, 9.008], [0.024, 5.757, 10.4], [3.834, 0.003, 0.701], [5.781, 0.02, 2.078], [5.765, 1.928, 3.442], [3.837, 1.945, 4.799], [3.803, -0.0, 6.186], [5.758, -0.005, 7.594], [5.74, 1.959, 8.985], [3.813, 1.948, 10.373], [3.826, 3.839, 0.7], [5.758, 3.822, 2.047], [5.761, 5.755, 3.449], [3.814, 5.737, 4.82], [3.853, 3.841, 6.186], [5.762, 3.846, 7.546], [5.765, 5.723, 9.008], [3.817, 5.735, 10.378]]}}, "second_layer": {"material": "Si0.40625Ge0.59375", "cell": "one special quasirandom structure of 32 atoms", "unstrained_a_by_Vegards_law_A": 5.561, "mean_strain_in_plane_percent": -2.32, "strain_along_growth_axis_percent": 1.48, "mean_tensile_stress_in_plane_GPa": -3.8, "mean_bond_lengths_A": {"Ge–Ge": 2.416, "Si–Ge": 2.373, "Si–Si": 2.342}, "band_gap_eV": {"HSE06": 0.78, "HSE06 with spin–orbit coupling": 0.713}, "HSE06_valleys_above_conduction_edge_eV": {"Δ": [0.0, 0.0, 0.33], "X": [0.15, 0.14, 0.42], "L": [0.51, 0.53, 0.53, 0.53], "Γ": [1.61]}, "splitting_of_top_two_valence_bands_from_its_parents_under_this_strain_eV": 0.105, "small_cells_own_highest_level_above_the_valence_edge_eV": 0.003, "structure_before_relaxing": {"cell_A": [[7.682, 0.0, 0.0], [0.0, 7.682, 0.0], [0.0, 0.0, 11.37]], "symbols": ["Si", "Si", "Ge", "Ge", "Ge", "Si", "Si", "Ge", "Ge", "Ge", "Ge", "Ge", "Ge", "Si", "Ge", "Ge", "Si", "Ge", "Si", "Ge", "Ge", "Si", "Ge", "Si", "Si", "Ge", "Ge", "Si", "Ge", "Ge", "Si", "Si"], "positions_A": [[0.0, 0.0, 0.711], [1.92, 0.0, 2.132], [1.92, 1.92, 3.553], [0.0, 1.92, 4.974], [0.0, 0.0, 6.396], [1.92, 0.0, 7.817], [1.92, 1.92, 9.238], [0.0, 1.92, 10.659], [0.0, 3.841, 0.711], [1.92, 3.841, 2.132], [1.92, 5.762, 3.553], [0.0, 5.762, 4.974], [0.0, 3.841, 6.396], [1.92, 3.841, 7.817], [1.92, 5.762, 9.238], [0.0, 5.762, 10.659], [3.841, 0.0, 0.711], [5.762, 0.0, 2.132], [5.762, 1.92, 3.553], [3.841, 1.92, 4.974], [3.841, 0.0, 6.396], [5.762, 0.0, 7.817], [5.762, 1.92, 9.238], [3.841, 1.92, 10.659], [3.841, 3.841, 0.711], [5.762, 3.841, 2.132], [5.762, 5.762, 3.553], [3.841, 5.762, 4.974], [3.841, 3.841, 6.396], [5.762, 3.841, 7.817], [5.762, 5.762, 9.238], [3.841, 5.762, 10.659]]}, "structure_after_relaxing": {"cell_A": [[7.682, 0.0, 0.0], [0.0, 7.682, 0.0], [0.0, 0.0, 11.286]], "symbols": ["Si", "Si", "Ge", "Ge", "Ge", "Si", "Si", "Ge", "Ge", "Ge", "Ge", "Ge", "Ge", "Si", "Ge", "Ge", "Si", "Ge", "Si", "Ge", "Ge", "Si", "Ge", "Si", "Si", "Ge", "Ge", "Si", "Ge", "Ge", "Si", "Si"], "positions_A": [[0.024, -0.001, 0.719], [1.932, -0.008, 2.062], [1.927, 1.886, 3.486], [-0.023, 1.912, 4.922], [-0.003, 0.004, 6.411], [1.936, 0.024, 7.786], [1.956, 1.916, 9.161], [0.034, 1.887, 10.569], [-0.005, 3.842, 0.695], [1.959, 3.85, 2.084], [1.955, 5.797, 3.511], [0.012, 5.769, 4.946], [0.027, 3.835, 6.382], [1.934, 3.816, 7.79], [1.951, 5.764, 9.164], [-0.022, 5.796, 10.573], [3.818, 0.003, 0.673], [5.752, 0.025, 2.083], [5.753, 1.914, 3.515], [3.862, 1.908, 4.926], [3.843, -0.022, 6.376], [5.745, -0.026, 7.791], [5.728, 1.888, 9.188], [3.81, 1.914, 10.591], [3.845, 3.839, 0.648], [5.722, 3.815, 2.107], [5.728, 5.766, 3.539], [3.829, 5.774, 4.95], [3.814, 3.862, 6.346], [5.75, 3.87, 7.797], [5.732, 5.794, 9.192], [3.86, 5.77, 10.595]]}}, "superlattice_before_relaxing": {"cell_A": [[7.682, 0.0, 0.0], [0.0, 7.682, 0.0], [0.0, 0.0, 33.51]], "symbols": ["Si", "Si", "Si", "Si", "Ge", "Si", "Si", "Ge", "Si", "Si", "Si", "Si", "Si", "Ge", "Si", "Si", "Ge", "Si", "Si", "Si", "Ge", "Ge", "Ge", "Si", "Si", "Si", "Ge", "Si", "Si", "Si", "Ge", "Si", "Si", "Si", "Si", "Si", "Si", "Si", "Si", "Si", "Ge", "Si", "Si", "Si", "Si", "Si", "Ge", "Si", "Si", "Si", "Ge", "Ge", "Ge", "Si", "Si", "Ge", "Ge", "Ge", "Ge", "Ge", "Ge", "Si", "Ge", "Ge", "Si", "Ge", "Si", "Ge", "Ge", "Si", "Ge", "Si", "Si", "Ge", "Ge", "Si", "Ge", "Ge", "Si", "Si", "Si", "Si", "Ge", "Ge", "Ge", "Ge", "Ge", "Ge", "Si", "Ge", "Si", "Ge", "Si", "Ge", "Ge", "Si"], "positions_A": [[0.007, 7.661, 0.724], [1.901, 7.679, 2.109], [1.917, 1.935, 3.444], [0.004, 1.948, 4.805], [0.039, 0.004, 6.192], [1.925, 7.682, 7.642], [1.941, 1.909, 8.986], [0.03, 1.923, 10.395], [0.013, 3.861, 0.721], [1.923, 3.844, 2.078], [1.92, 5.747, 3.449], [0.027, 5.734, 4.826], [7.671, 3.838, 6.192], [1.921, 3.841, 7.594], [1.917, 5.773, 9.008], [0.024, 5.757, 10.4], [3.834, 0.003, 0.701], [5.781, 0.02, 2.078], [5.765, 1.928, 3.442], [3.837, 1.945, 4.799], [3.803, 7.682, 6.186], [5.758, 7.677, 7.594], [5.74, 1.959, 8.985], [3.813, 1.948, 10.373], [3.826, 3.839, 0.7], [5.758, 3.822, 2.047], [5.761, 5.755, 3.449], [3.814, 5.737, 4.82], [3.853, 3.841, 6.186], [5.762, 3.846, 7.546], [5.765, 5.723, 9.008], [3.817, 5.735, 10.378], [0.007, 7.661, 11.777], [1.901, 7.679, 13.162], [1.917, 1.935, 14.497], [0.004, 1.948, 15.859], [0.013, 3.861, 11.775], [1.923, 3.844, 13.131], [1.92, 5.747, 14.503], [0.027, 5.734, 15.879], [3.834, 0.003, 11.755], [5.781, 0.02, 13.132], [5.765, 1.928, 14.496], [3.837, 1.945, 15.853], [3.826, 3.839, 11.754], [5.758, 3.822, 13.101], [5.761, 5.755, 14.503], [3.814, 5.737, 15.874], [0.024, 7.681, 17.299], [1.932, 7.674, 18.642], [1.927, 1.886, 20.067], [7.659, 1.912, 21.503], [7.679, 0.004, 22.992], [1.936, 0.024, 24.367], [1.956, 1.916, 25.742], [0.034, 1.887, 27.149], [7.677, 3.842, 17.275], [1.959, 3.85, 18.664], [1.955, 5.797, 20.091], [0.012, 5.769, 21.526], [0.027, 3.835, 22.962], [1.934, 3.816, 24.371], [1.951, 5.764, 25.745], [7.66, 5.796, 27.154], [3.818, 0.003, 17.254], [5.752, 0.025, 18.663], [5.753, 1.914, 20.096], [3.862, 1.908, 21.507], [3.843, 7.66, 22.956], [5.745, 7.656, 24.371], [5.728, 1.888, 25.768], [3.81, 1.914, 27.172], [3.845, 3.839, 17.228], [5.722, 3.815, 18.688], [5.728, 5.766, 20.119], [3.829, 5.774, 21.53], [3.814, 3.862, 22.927], [5.75, 3.87, 24.378], [5.732, 5.794, 25.773], [3.86, 5.77, 27.175], [0.024, 7.681, 28.585], [1.932, 7.674, 29.928], [1.927, 1.886, 31.353], [7.659, 1.912, 32.789], [7.677, 3.842, 28.561], [1.959, 3.85, 29.95], [1.955, 5.797, 31.378], [0.012, 5.769, 32.812], [3.818, 0.003, 28.54], [5.752, 0.025, 29.95], [5.753, 1.914, 31.382], [3.862, 1.908, 32.793], [3.845, 3.839, 28.514], [5.722, 3.815, 29.974], [5.728, 5.766, 31.405], [3.829, 5.774, 32.816]]}, "superlattice_after_relaxing": {"cell_A": [[7.682, 0.0, 0.0], [0.0, 7.682, 0.0], [0.0, 0.0, 33.51]], "symbols": ["Si", "Si", "Si", "Si", "Ge", "Si", "Si", "Ge", "Si", "Si", "Si", "Si", "Si", "Ge", "Si", "Si", "Ge", "Si", "Si", "Si", "Ge", "Ge", "Ge", "Si", "Si", "Si", "Ge", "Si", "Si", "Si", "Ge", "Si", "Si", "Si", "Si", "Si", "Si", "Si", "Si", "Si", "Ge", "Si", "Si", "Si", "Si", "Si", "Ge", "Si", "Si", "Si", "Ge", "Ge", "Ge", "Si", "Si", "Ge", "Ge", "Ge", "Ge", "Ge", "Ge", "Si", "Ge", "Ge", "Si", "Ge", "Si", "Ge", "Ge", "Si", "Ge", "Si", "Si", "Ge", "Ge", "Si", "Ge", "Ge", "Si", "Si", "Si", "Si", "Ge", "Ge", "Ge", "Ge", "Ge", "Ge", "Si", "Ge", "Si", "Ge", "Si", "Ge", "Ge", "Si"], "positions_A": [[0.001, 7.694, 0.726], [1.895, 7.687, 2.109], [1.92, 1.942, 3.442], [0.007, 1.953, 4.805], [0.042, 0.006, 6.194], [1.925, 7.682, 7.649], [1.942, 1.912, 8.991], [0.031, 1.928, 10.404], [0.001, 3.83, 0.703], [1.921, 3.838, 2.052], [1.912, 5.742, 3.435], [0.032, 5.731, 4.83], [7.673, 3.838, 6.195], [1.921, 3.842, 7.597], [1.917, 5.771, 9.014], [0.025, 5.753, 10.408], [3.84, -0.015, 0.727], [5.787, 0.025, 2.093], [5.762, 1.932, 3.451], [3.834, 1.948, 4.805], [3.799, 7.68, 6.186], [5.758, 7.677, 7.597], [5.74, 1.963, 8.989], [3.812, 1.954, 10.378], [3.839, 3.856, 0.69], [5.76, 3.82, 2.049], [5.77, 5.754, 3.454], [3.808, 5.736, 4.81], [3.851, 3.845, 6.187], [5.762, 3.848, 7.545], [5.766, 5.72, 9.013], [3.816, 5.729, 10.383], [0.007, 7.659, 11.779], [1.906, 7.676, 13.156], [1.919, 1.916, 14.506], [-0.0, 1.896, 15.86], [0.017, 3.863, 11.794], [1.923, 3.846, 13.162], [1.927, 5.765, 14.524], [0.019, 5.785, 15.882], [3.834, 0.003, 11.746], [5.776, 0.019, 13.123], [5.764, 1.915, 14.497], [3.841, 1.913, 15.864], [3.823, 3.839, 11.772], [5.758, 3.822, 13.118], [5.755, 5.766, 14.508], [3.822, 5.767, 15.908], [0.018, 7.684, 17.25], [1.922, 7.687, 18.616], [1.92, 1.881, 20.064], [7.655, 1.909, 21.5], [7.678, 0.002, 22.99], [1.939, 0.024, 24.362], [1.958, 1.915, 25.739], [0.037, 1.884, 27.148], [7.679, 3.838, 17.241], [1.951, 3.835, 18.654], [1.95, 5.801, 20.064], [0.016, 5.77, 21.518], [0.028, 3.836, 22.958], [1.936, 3.814, 24.366], [1.953, 5.764, 25.742], [7.659, 5.8, 27.151], [3.823, 0.011, 17.25], [5.76, 0.019, 18.649], [5.76, 1.913, 20.078], [3.866, 1.906, 21.491], [3.843, 7.659, 22.946], [5.742, 7.654, 24.367], [5.726, 1.886, 25.767], [3.808, 1.912, 27.174], [3.843, 3.829, 17.229], [5.73, 3.819, 18.673], [5.732, 5.766, 20.112], [3.824, 5.776, 21.512], [3.813, 3.863, 22.914], [5.747, 3.871, 24.373], [5.729, 5.796, 25.771], [3.861, 5.77, 27.177], [0.027, 7.68, 28.592], [1.934, 7.668, 29.942], [1.926, 1.894, 31.349], [7.666, 1.915, 32.799], [7.676, 3.844, 28.556], [1.956, 3.856, 29.948], [1.953, 5.79, 31.399], [0.0, 5.768, 32.836], [3.815, 0.002, 28.545], [5.75, 0.027, 29.954], [5.755, 1.914, 31.39], [3.855, 1.934, 32.797], [3.846, 3.839, 28.516], [5.725, 3.812, 29.975], [5.729, 5.766, 31.406], [3.841, 5.751, 32.833]]}, "run_times": ["r²SCAN+rVV10 relaxation of a strained layer in VASP, 2 runs (32 atoms): 1,162 to 1,381 s each on 16 vCPUs (AMD EPYC).", "r²SCAN and HSE06 levels of a strained layer in VASP, 2 runs (32 atoms): 746 to 2,318 s each on 16 vCPUs (AMD EPYC).", "r²SCAN levels of a strained layer, without and with spin–orbit coupling, in VASP, 2 runs (32 atoms): 443 to 654 s each on 16 vCPUs (AMD EPYC, Intel Xeon).", "r²SCAN relaxation of the superlattice in VASP (96 atoms): 728 s on 60 vCPUs (AMD EPYC)."]}